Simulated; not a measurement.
{"formula": "SrAgF6", "space_group": "P-1", "property": "magnetocrystalline anisotropy and orbital moments", "method": {"name": "r²SCAN with spin–orbit coupling, by second variation with a local stand-in for r²SCAN's exchange–correlation kernel in the spins' response", "program": "dft", "known_error": "Our tests hardly cover such a crystal, and so don't give its error."}, "notes": ["These values belong to the calculated collinear order, which may well not be the real one, and another order would have others.", "Orbital moments are means over a site's atoms, within atomic spheres, in second variation, and positive where parallel to the atom's spin.", "With 4d and 5d ions we have set three insulators against measurements, whose sizes are uncertain by a factor of two or three. For SrRu₂O₆ and NaOsO₃ r²SCAN gave the measured easy axis, but a smaller size, by up to about five times, or fifteen with canting left out. For (NH₄)₂ReF₆, with rubidium standing in for its ammonium, it gave about twice the size that a powder's susceptibility suggests, and the other sign.", "The finest k-mesh has 672 points, with 120 empty bands and a smearing of 0.05 eV.", "The anisotropy is for 0 K, and includes the dipolar energy. We haven't tested the orbital moments against measurements.", "An element's sites are numbered as they come in the structure.", "The remaining notes are on the crystal's structure and ground state.", "r²SCAN can choose the wrong magnetic order, or give one to a crystal that really has none."], "caution": "Some of these results are doubtful; see the notes after them.", "values": {"anisotropy_constant_MJ_per_m3": 0.27, "anisotropy_energy_meV_per_magnetic_atom": 0.17, "easy_axis": "[1 0.84 0.59]", "hard_axis": "[−0.49 −0.71 1]", "direction_is_clear_of_the_known_error": null, "orbital_moments_μB": {"spins along [1 0.84 0.59]": {"Ag": 0.005, "F3": 0.0}, "spins along [1 −0.27 −0.43]": {"Ag": 0.061, "F3": -0.004}}}, "structure": {"cell": {"a": 4.518, "b": 6.111, "c": 4.838, "alpha": 101.15, "beta": 82.37, "gamma": 127.31}, "sites": [["Ag", "1a", 0, 0, 0], ["Sr", "1g", 0, 0.5, 0.5], ["F", "2i", 0.1124, 0.7556, 0.0603], ["F", "2i", 0.2889, 1.0472, 0.6554], ["F", "2i", 0.4157, 0.3576, 0.2543]], "relaxed_in": "r²SCAN", "starting_structure": "a calculated one from the Alexandria database"}, "ground_state": {"method": "r²SCAN", "program": "dft", "energy_above_hull_meV_per_atom": 0, "magnetic_order": "antiferromagnetic"}, "notes_on_the_results": {"notes": ["In the calculated order, spins are opposed in all of the Ag–Ag pairs at 4.52 Å and in all at 4.84 Å. The real crystal's pattern can be another.", "These values may be far off, even in sign, since it is an insulator whose Ag has 4 of one spin's d orbitals, and 3 of the other's, over 80% full.", "Spin–orbit coupling is added to the collinear state by second variation. In r²SCAN the spin moments within atomic spheres are Ag ±0.37, F1 ±0.03, F2 ±0.03, F3 ±0.22 μB. Without spin–orbit coupling, and on a rough k-mesh, the gap is about 0.6 eV.", "The easiest direction comes out as [1 0.84 0.59]. Spins along [1 −0.27 −0.43] cost 0.173 meV per magnetic atom more, and along [−0.49 −0.71 1], the hardest, 0.225. The barrier between the first two is K = 0.266 MJ/m³. In our tests on insulators semilocal functionals have missed by as much as this K, so which direction is easiest is in some doubt.", "In meV per magnetic atom, the energy along [1 −0.27 −0.43] less that along [1 0.84 0.59] is made of +0.169 from spin–orbit coupling in second variation and +0.003 from the dipolar fields of every atom's moment, an anion's too (without a sample's shape). Half the change in each element's spin–orbit energy is Ag +0.196, Sr +0.000, F −0.014. That splits what two elements cause together equally between them, and would add up to the first part if second order were exact.", "The remaining notes are on the crystal's structure and ground state.", "The crystal's relaxation moved far from the starting structure.", "Without a U, the gap in r²SCAN of a compound with moments on an open d shell can be several times too narrow."]}, "run_times": {"this_property": ["r²SCAN single point with force-theorem magnetic anisotropy, 2 runs (16 atoms, 84 k-points, spin-polarised): 55 s and 2.4 min (672-point k-mesh for the non-self-consistent bands) on 16 vCPUs (AMD EPYC).", "pymatgen, Ewald sums of magnetic dipoles: 1 s on 4 vCPUs (AMD EPYC).", "Together these used 53 vCPU-minutes."]}}